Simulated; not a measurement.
{"material": "amorphous Zr₅₀Bi₃₀Pb₂₀ oxide", "nominal_atomic_percent": {"Bi": 11.32, "O": 62.26, "Pb": 7.55, "Zr": 18.87}, "how_its_cells_were_made": "The learned potential PET-MAD-S 1.6 cooled 6 melts of about 101 atoms (starting temperature 4000 to 4500 K) at 89 to 99 K/ps, with its pressure corrected to DFT's, to 45% of their starting temperature, and then to 300 K in a few ps. VASP, in r²SCAN+rVV10 without spin, then relaxed each glass's atoms and volume at 0 K. Springs kept the hot anions from pairing. So fast a quench leaves more disorder than a real glass has, and the composition may really crystallise or unmix.", "cells": 6, "density": {"method": "The volume that VASP's r²SCAN+rVV10 gave after the learned potential's quench.", "known_error": "It was 4% from the measured density (root mean square) in 45 oxide glasses and dense films.", "g_per_cm3": 6.71}, "thermal_conductivity": {"method": "Calculated by the harmonic theory of Allen and Feldman, in r²SCAN+rVV10 without spin, by our plane-wave PAW DFT code. That relaxed each cell's atoms again at its volume, to 0.003 eV/Å, and found its force constants by perturbation theory, at 500 eV and Γ. They were interpolated to 4×4×4 wavevectors, with the long-ranged forces of the Born charges. A mode's diffusivity sums its couplings to the others by the heat flux, and we gave that sum's delta function a Gaussian's standard deviation of 0.9 to 0.94 meV, which is four spacings of the lower half of the modes. The modes have Bose–Einstein statistics, and the structure is frozen at every temperature. Anharmonicity, the long free paths of sound waves, any electrons' heat and a film's interfaces are left out.", "known_error": "It usually reads low, and it failed its check on films. For about 55 bulk oxide glasses at room temperature, it gave a median 0.8 of the measured value, and 0.65 to 1.1 for eight in ten. About a quarter of those were measured as diffusivities, which we multiplied by our own heat capacities. For 19 oxide and nitride films the median was 0.8 too, but that range was 0.5 to 1.6, and it predicted the changes between one laboratory's films no better than assuming none. In–Zn and In–Ga–Zn oxides read 0.45 to 0.75, and no oxide of Hf or Zr could be checked. Other temperatures are nearly unchecked, and the cold values can be much lower still, as Si₃N₄'s was at 100 K.", "numerical_tests": "In tests on three to fourteen oxide cells each, other k-points, a higher cutoff or HSE06 moved the value at 300 K by under 2%. Twice the atoms moved Al₂O₃'s by 2%, and SiO₂'s by −1 ± 8%. VASP's force constants, with our own sum, agreed within 3% in two cells.", "at_300_k_w_per_m_k": 0.574, "its_standard_error_over_the_cells": 0.01, "by_cell_at_300_k_w_per_m_k": {"1": 0.571, "2": 0.571, "3": 0.584, "4": 0.629, "5": 0.52, "6": 0.568}, "thermal_diffusivity_at_300_k_mm2_per_s": 0.282, "by_temperature_w_per_m_k": {"100 K": 0.285, "150 K": 0.397, "200 K": 0.479, "250 K": 0.535, "300 K": 0.574, "400 K": 0.621, "500 K": 0.646, "600 K": 0.661}}, "minimum_thermal_conductivity": {"method": "Cahill and Pohl's formula, for comparison, with the speeds of sound from Voigt's averages of VASP's r²SCAN+rVV10 elastic constants. For those a learned potential proposed how the ions follow a strain.", "known_error": "For about 75 oxides and nitrides, the value at 300 K was a median 1.0 times the measured one, and 0.7 to 1.6 for eight in ten. Such cells' Young's moduli average about a fifth under the measured ones, so the speeds are probably a tenth low.", "longitudinal_and_transverse_speeds_km_per_s": [3.5, 1.93], "at_300_k_w_per_m_k": 0.6, "at_high_temperature_w_per_m_k": 0.63}, "thermodynamics": {"method": "Our harmonic sums over the same r²SCAN+rVV10 modes of our DFT code, at constant volume.", "known_error": "They weren't checked against measurements. They leave out anharmonicity, expansion, the glass transition and the configurational entropy.", "heat_capacity_j_per_g_k": {"100 K": 0.148, "150 K": 0.207, "200 K": 0.251, "250 K": 0.282, "300 K": 0.303, "400 K": 0.33, "500 K": 0.345, "600 K": 0.353}, "vibrational_entropy_at_300_k_j_per_k_and_mole_of_atoms": 24.8, "zero_point_energy_mev_per_atom": 57.1}, "vibrations": {"method": "Our sums over the same harmonic r²SCAN+rVV10 modes and Allen–Feldman diffusivities of our DFT code, with the cells pooled. A participation ratio is 1 where all atoms share a mode's energy equally.", "known_error": "They weren't checked against measurements. In four cells of various glasses, VASP's wavenumbers agreed within about 5 cm⁻¹ (root mean square). So small a cell describes the lowest band poorly, and overstates a localised mode's participation ratio.", "columns": ["per cent of the modes", "their mean diffusivity in mm²/s", "per cent of the conductivity at 300 K", "their mean participation ratio at Γ", "per cent of the infrared intensity at Γ, by the Born charges of every cell"], "by_wavenumber_per_cm": {"0 to 50": [5.3, 0.413, 9.6, 0.14, 0.3], "50 to 100": [12.2, 0.257, 13.6, 0.2, 1.6], "100 to 150": [9.7, 0.256, 10.6, 0.32, 3.1], "150 to 200": [9.0, 0.276, 10.3, 0.35, 5.4], "200 to 250": [8.6, 0.281, 9.6, 0.36, 6.9], "250 to 300": [8.1, 0.286, 8.8, 0.36, 13.0], "300 to 350": [7.4, 0.297, 7.9, 0.35, 14.1], "350 to 400": [7.5, 0.302, 7.6, 0.34, 14.2], "400 to 450": [7.2, 0.294, 6.6, 0.3, 11.1], "450 to 500": [6.6, 0.283, 5.4, 0.28, 11.0], "500 to 550": [5.3, 0.265, 3.7, 0.27, 8.1], "550 to 600": [4.5, 0.265, 2.8, 0.25, 4.3], "600 to 650": [2.7, 0.29, 1.7, 0.22, 2.4], "650 to 700": [2.8, 0.196, 1.1, 0.18, 1.7], "700 to 750": [2.1, 0.121, 0.5, 0.12, 1.6], "750 to 800": [1.0, 0.09, 0.1, 0.07, 1.1], "800 to 850": [0.1, 0.033, 0.0, 0.02, 0.1]}}, "dielectric_response": {"method": "Perturbation theory in r²SCAN+rVV10 by our DFT code, on a shifted 2×2×2 mesh, with the ions' part from the harmonic modes at Γ. One soft mode can dominate that part in a cell, so these are medians over every cell.", "known_error": "These weren't themselves checked against measurements. In 356 oxide cells both constants were a median 2% above those of a method in VASP, whose static constant erred by about 25% against measured oxides. That one was 1.6 to 1.8 times too high for five of nine films with much La or Zr, and only 0.4 to 0.6 of the four highest measured constants, those of Nb₂O₅, SrTa₂O₆, LaLuO₃ and a bismuth borate.", "electronic_dielectric_constant": 4.72, "static_dielectric_constant": 25.0, "mean_born_charges_e": {"Bi": 3.93, "O": -2.61, "Pb": 2.96, "Zr": 5.04}}, "run_times": ["r²SCAN+rVV10 relaxation, perturbation theory with a field and Allen–Feldman sums in our DFT code, 6 runs (98 to 103 atoms): 711 to 917 s each on 16 vCPUs (AMD EPYC)."]}